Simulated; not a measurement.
{"material": "amorphous Si₀.₇Zr₀.₃O₂ on Si", "family": "amorphous insulators on silicon, germanium and other cubic channels", "design": {"channel": "Si", "host": "Si", "guest": "Zr", "share": 0.3, "nitrogen": 0}, "what": "one periodic stack of amorphous Si₀.₇Zr₀.₃O₂ and Si(001), with two interfaces", "formula": "Zr12O96Si116", "method": "A stack is periodic, with two abrupt interfaces on Si(001), and has no native oxide, interlayer, hydrogen or fixed charge. The insulator has just enough extra anions to take the electrons of the faces' cut bonds. The insulator was melted and quenched between the faces by the learned potential PET-MAD, with every mass set to 25 u, under restraints that keep the channel whole, its back bonds free of anions, the anions apart and the film unpolarised. Then r²SCAN relaxed it for up to about eight steps at one k-point, with the channel's inner planes held, and lined up the two sides by the potentials at their atoms. The insulator's edges are medians over 6 cells of the glass alone, which PET-MAD quenched and r²SCAN relaxed. They are from PBE0 with 1/ε∞ of exact exchange, in one snapshot of PET-MAD's zero-point and 300 K vibrations. The channel's edges are HSE06's at r²SCAN's lattice, with the valence edge raised as spin–orbit coupling raises r²SCAN's. The code is our DFT code, but for the channel's lattice and spin–orbit shift and the glass's ε∞, which are VASP's.", "check_against_measurements": {"summary": "This method failed its check, against internal photoemission from one group on 12 channels and photoemission from seven groups on silicon. Between channels, a change in the insulator's conduction edge over the channel's valence edge was 0.68 eV off (root mean square), where 0.5 was allowed and predicting no change gives 0.70. A change of insulator was 0.69 eV off for electrons, against 0.64, and 0.87 for holes, against 0.92. Without silica, both were about twice as far off as predicting no change. Against internal photoemission, the conduction edges of insulators other than silica lay 0.5 eV too low on silicon, on average, and 0.5 eV too high on germanium. Barriers for holes were 0.7 eV too high on average, and Al₂O₃'s and HfO₂'s on silicon 0.9 to 2.3 eV too high. Nine of the alloy channels weren't compared, SiGe among them. The channel's gap, which the barrier for electrons subtracts, is unchecked, as are the density, the permittivity and the bonds.", "properties": {}}, "caveats": ["The potential feels no long-range field, and it sets where the ions near the interface end up, and so the interface's dipole. Melting eight pairs again in r²SCAN moved their mean barriers by up to 0.7 eV, and the standard errors leave that out.", "A stack has a gap if r²SCAN gives it over 0.3 eV at its one k-point. The others are averaged in, and the mean is unsound if they are the majority.", "By our own rule, a cell is partly crystallised if its cations' strongest Bragg peak is over half a perfect crystal's. Glassy ones have 0.15 to 0.4 of it, and some lie between.", "The hybrid's gaps of these glasses can miss those of real films by about 2 eV either way. Silica's is 9.9 eV against a measured 8.9 (Afanas'ev and Stesmans, 2000)."], "against_photoemission": "This very pair wasn't compared. In the check's SiO₂ on Si, the insulator's conduction edge over the channel's valence edge is 0.11 eV below the median of 3 series of measurements (whose values span 0.2 eV), and the barrier for holes is 1.13 eV above the median of 5 series of measurements (whose values span 0.5 eV). This design may miss by another amount.", "this_stack": {"electron_barrier_ev": 1.799, "hole_barrier_ev": 5.274, "r2scan_gap_at_one_k_point_ev": 1.092}, "mean_of_all_stacks": {"electron_barrier_ev": 2.273, "hole_barrier_ev": 4.801, "percent_with_a_gap": 100.0}, "partly_crystallised": false, "strongest_bragg_peak_of_the_cations": 0.151, "mean_atom_of_the_channel_faces": {"bonds_to_insulator_anions": 2.0, "bonds_to_insulator_cations": 0.0, "bonds_along_the_face": 0.0, "share_with_under_four_bonds": 0.0}, "largest_force_left_ev_angstrom": 0.054, "quench_ps": 13.8, "structure_from_learned_potential": {"lattice_angstrom": [[10.88, 0.0, 0.0], [0.0, 10.88, 0.0], [0.0, 0.0, 31.829]], "sites_fractional": [["Si", 0.0032, 0.9954, 0.4301], ["Si", 0.3043, 0.2918, 0.4343], ["Si", 0.9745, 0.4748, 0.4268], ["Si", 0.2582, 0.7863, 0.4319], ["Si", 0.4819, 0.9688, 0.4288], ["Si", 0.7792, 0.2636, 0.4263], ["Si", 0.5006, 0.5026, 0.4189], ["Si", 0.7158, 0.6892, 0.433], ["Si", 0.135, 0.3726, 0.3906], ["Si", 0.3841, 0.1291, 0.3889], ["Si", 0.1331, 0.8885, 0.3834], ["Si", 0.3647, 0.6359, 0.3861], ["Si", 0.6316, 0.3692, 0.3831], ["Si", 0.8815, 0.1198, 0.385], ["Si", 0.6263, 0.8568, 0.3895], ["Si", 0.8686, 0.6164, 0.3837], ["Si", 0.0073, 0.2497, 0.3439], ["Si", 0.2574, 0.0106, 0.342], ["Si", 0.0008, 0.7522, 0.3439], ["Si", 0.2473, 0.5016, 0.3437], ["Si", 0.5024, 0.2474, 0.342], ["Si", 0.7476, 0.9937, 0.3448], ["Si", 0.4983, 0.7495, 0.3424], ["Si", 0.7491, 0.4971, 0.3397], ["Si", 0.125, 0.125, 0.2991], ["Si", 0.375, 0.375, 0.2991], ["Si", 0.125, 0.625, 0.2991], ["Si", 0.375, 0.875, 0.2991], ["Si", 0.625, 0.125, 0.2991], ["Si", 0.875, 0.375, 0.2991], ["Si", 0.625, 0.625, 0.2991], ["Si", 0.875, 0.875, 0.2991], ["Si", 0.0, 0.0, 0.2564], ["Si", 0.25, 0.25, 0.2564], ["Si", 0.0, 0.5, 0.2564], ["Si", 0.25, 0.75, 0.2564], ["Si", 0.5, 0.0, 0.2564], ["Si", 0.75, 0.25, 0.2564], ["Si", 0.5, 0.5, 0.2564], ["Si", 0.75, 0.75, 0.2564], ["Si", 0.125, 0.375, 0.2136], ["Si", 0.375, 0.125, 0.2136], ["Si", 0.125, 0.875, 0.2136], ["Si", 0.375, 0.625, 0.2136], ["Si", 0.625, 0.375, 0.2136], ["Si", 0.875, 0.125, 0.2136], ["Si", 0.625, 0.875, 0.2136], ["Si", 0.875, 0.625, 0.2136], ["Si", 0.0, 0.25, 0.1709], ["Si", 0.25, 0.0, 0.1709], ["Si", 0.0, 0.75, 0.1709], ["Si", 0.25, 0.5, 0.1709], ["Si", 0.5, 0.25, 0.1709], ["Si", 0.75, 0.0, 0.1709], ["Si", 0.5, 0.75, 0.1709], ["Si", 0.75, 0.5, 0.1709], ["Si", 0.125, 0.125, 0.1282], ["Si", 0.375, 0.375, 0.1282], ["Si", 0.125, 0.625, 0.1282], ["Si", 0.375, 0.875, 0.1282], ["Si", 0.625, 0.125, 0.1282], ["Si", 0.875, 0.375, 0.1282], ["Si", 0.625, 0.625, 0.1282], ["Si", 0.875, 0.875, 0.1282], ["Si", 0.9973, 0.9977, 0.0867], ["Si", 0.2516, 0.255, 0.0861], ["Si", 0.0011, 0.4946, 0.0828], ["Si", 0.2489, 0.7479, 0.087], ["Si", 0.4967, 0.0048, 0.0904], ["Si", 0.7511, 0.2527, 0.0835], ["Si", 0.499, 0.5003, 0.0827], ["Si", 0.7508, 0.7449, 0.0845], ["Si", 0.1357, 0.3719, 0.0388], ["Si", 0.3806, 0.1284, 0.0472], ["Si", 0.1134, 0.8625, 0.0458], ["Si", 0.3731, 0.6339, 0.0417], ["Si", 0.6188, 0.3702, 0.0383], ["Si", 0.8828, 0.1242, 0.0424], ["Si", 0.6147, 0.8797, 0.0502], ["Si", 0.8681, 0.6127, 0.0392], ["Si", 0.0544, 0.1988, 0.002], ["Si", 0.2516, 0.9925, 0.0143], ["Si", 0.0112, 0.7226, 0.9988], ["Si", 0.2341, 0.5315, 0.9973], ["Si", 0.5188, 0.2132, 0.9972], ["Si", 0.7259, 0.0125, 0.009], ["Si", 0.4635, 0.8019, 0.0048], ["Si", 0.7447, 0.485, 0.9929], ["O", 0.3746, 0.3213, 0.5571], ["O", 0.6818, 0.0247, 0.8953], ["Si", 0.3189, 0.4254, 0.765], ["Zr", 0.0174, 0.4924, 0.7137], ["O", 0.9862, 0.8356, 0.8287], ["O", 0.0454, 0.6335, 0.6156], ["O", 0.737, 0.1907, 0.469], ["O", 0.9468, 0.4569, 0.5647], ["Zr", 0.291, 0.0232, 0.5858], ["O", 0.1193, 0.6242, 0.9871], ["O", 0.7277, 0.3069, 0.6351], ["O", 0.9729, 0.4197, 0.905], ["O", 0.305, 0.5092, 0.953], ["O", 0.236, 0.8117, 0.7002], ["O", 0.5164, 0.2632, 0.6771], ["O", 0.0121, 0.5522, 0.4684], ["O", 0.4907, 0.0217, 0.7415], ["O", 0.9488, 0.9542, 0.5342], ["O", 0.601, 0.4968, 0.653], ["O", 0.743, 0.8698, 0.5642], ["Si", 0.0775, 0.3135, 0.7841], ["O", 0.4346, 0.3884, 0.8853], ["Si", 0.0085, 0.3194, 0.5709], ["O", 0.3655, 0.4302, 0.7159], ["Si", 0.908, 0.3133, 0.9316], ["O", 0.9607, 0.3316, 0.7535], ["O", 0.761, 0.362, 0.8042], ["O", 0.165, 0.7558, 0.4706], ["O", 0.1641, 0.4292, 0.7638], ["O", 0.5241, 0.2472, 0.4981], ["O", 0.3744, 0.5384, 0.7922], ["O", 0.6284, 0.1125, 0.9894], ["Zr", 0.1021, 0.7862, 0.6474], ["Zr", 0.774, 0.2503, 0.7537], ["O", 0.5885, 0.2095, 0.7699], ["O", 0.8462, 0.0759, 0.8353], ["O", 0.5585, 0.9621, 0.606], ["O", 0.3315, 0.4142, 0.6324], ["O", 0.9843, 0.0171, 0.7541], ["O", 0.1696, 0.5198, 0.6831], ["O", 0.779, 0.9158, 0.9754], ["O", 0.6677, 0.5694, 0.9599], ["O", 0.356, 0.0069, 0.8218], ["O", 0.9386, 0.8655, 0.6151], ["Si", 0.8455, 0.6904, 0.7228], ["Si", 0.5832, 0.8644, 0.6453], ["O", 0.0531, 0.0717, 0.4719], ["O", 0.2892, 0.1771, 0.6183], ["Si", 0.6011, 0.0595, 0.772], ["O", 0.7361, 0.7581, 0.9143], ["O", 0.2264, 0.8667, 0.6125], ["Si", 0.9326, 0.5909, 0.5869], ["O", 0.1506, 0.3473, 0.5806], ["O", 0.0352, 0.9376, 0.6797], ["Si", 0.4198, 0.2486, 0.9021], ["Zr", 0.7769, 0.5343, 0.8058], ["O", 0.1572, 0.0916, 0.9914], ["Si", 0.6137, 0.6831, 0.9315], ["O", 0.1202, 0.0244, 0.8513], ["O", 0.7031, 0.3645, 0.714], ["Si", 0.6205, 0.1353, 0.4935], ["O", 0.7429, 0.0522, 0.7546], ["Si", 0.1249, 0.8853, 0.8314], ["O", 0.3715, 0.8785, 0.447], ["O", 0.4435, 0.7137, 0.7389], ["O", 0.2851, 0.24, 0.4826], ["O", 0.661, 0.0899, 0.5397], ["Si", 0.0383, 0.4698, 0.8625], ["Si", 0.6824, 0.0013, 0.5785], ["O", 0.8981, 0.9586, 0.9068], ["Si", 0.8401, 0.8496, 0.9352], ["O", 0.5108, 0.6346, 0.8989], ["O", 0.1724, 0.5294, 0.8716], ["Si", 0.0319, 0.0793, 0.5222], ["O", 0.9381, 0.8721, 0.4479], ["O", 0.8215, 0.3804, 0.9667], ["Zr", 0.8591, 0.9977, 0.6614], ["Si", 0.3722, 0.8718, 0.844], ["O", 0.1393, 0.1822, 0.7826], ["Si", 0.6286, 0.3571, 0.6693], ["O", 0.503, 0.1597, 0.8726], ["O", 0.2376, 0.8203, 0.8596], ["O", 0.6091, 0.61, 0.7951], ["O", 0.9822, 0.6833, 0.701], ["O", 0.8648, 0.1747, 0.6861], ["O", 0.4701, 0.9116, 0.881], ["Si", 0.471, 0.6563, 0.7849], ["O", 0.2796, 0.2102, 0.8921], ["O", 0.6008, 0.5925, 0.4441], ["Zr", 0.1524, 0.9773, 0.7304], ["O", 0.4021, 0.4068, 0.442], ["O", 0.7927, 0.7036, 0.4759], ["Si", 0.3905, 0.2232, 0.519], ["O", 0.3527, 0.8995, 0.9912], ["O", 0.0165, 0.2428, 0.9558], ["O", 0.2688, 0.1081, 0.7129], ["O", 0.3554, 0.2897, 0.7807], ["O", 0.3691, 0.6352, 0.6666], ["O", 0.8135, 0.7962, 0.7551], ["Zr", 0.979, 0.7253, 0.4826], ["Si", 0.2861, 0.3147, 0.5978], ["Zr", 0.8741, 0.9408, 0.7916], ["O", 0.1804, 0.8865, 0.7836], ["O", 0.0646, 0.3442, 0.8336], ["O", 0.9541, 0.7696, 0.9542], ["O", 0.3935, 0.0852, 0.5386], ["O", 0.9309, 0.5506, 0.8402], ["O", 0.54, 0.7735, 0.9628], ["Si", 0.3123, 0.4994, 0.6726], ["O", 0.7844, 0.0614, 0.6094], ["Si", 0.561, 0.0236, 0.8666], ["O", 0.1488, 0.0575, 0.552], ["Zr", 0.348, 0.54, 0.8942], ["O", 0.5585, 0.0215, 0.4691], ["Si", 0.6885, 0.6152, 0.6436], ["Zr", 0.4235, 0.191, 0.7261], ["Zr", 0.2426, 0.1428, 0.8348], ["O", 0.8637, 0.5624, 0.7511], ["O", 0.878, 0.3674, 0.442], ["O", 0.4588, 0.2437, 0.9516], ["O", 0.6048, 0.9953, 0.818], ["Si", 0.8671, 0.286, 0.6507], ["O", 0.8003, 0.5936, 0.6105], ["O", 0.704, 0.9088, 0.6716], ["O", 0.4585, 0.8618, 0.6726], ["Si", 0.3764, 0.7581, 0.6959], ["O", 0.7419, 0.6596, 0.6887], ["O", 0.8364, 0.2073, 0.9059], ["O", 0.4325, 0.7594, 0.8187], ["Si", 0.8212, 0.0716, 0.8847], ["O", 0.6047, 0.7272, 0.6269], ["O", 0.925, 0.4103, 0.671], ["O", 0.9836, 0.2186, 0.5336], ["O", 0.9308, 0.7127, 0.5506], ["Si", 0.8901, 0.8559, 0.5669], ["O", 0.9549, 0.2505, 0.6123]]}, "structure_after_r2scan": {"lattice_angstrom": [[10.88, 0.0, 0.0], [0.0, 10.88, 0.0], [0.0, 0.0, 31.829]], "sites_fractional": [["Si", 0.9993, 0.9993, 0.4269], ["Si", 0.3009, 0.2952, 0.4314], ["Si", 0.9724, 0.4774, 0.4244], ["Si", 0.2561, 0.7888, 0.4291], ["Si", 0.4804, 0.9706, 0.4272], ["Si", 0.7763, 0.268, 0.4231], ["Si", 0.498, 0.5056, 0.4164], ["Si", 0.7136, 0.691, 0.43], ["Si", 0.1325, 0.3744, 0.3895], ["Si", 0.3828, 0.1312, 0.3883], ["Si", 0.1313, 0.8917, 0.3819], ["Si", 0.3618, 0.6383, 0.3848], ["Si", 0.6284, 0.3718, 0.3816], ["Si", 0.8774, 0.1226, 0.383], ["Si", 0.6248, 0.859, 0.3886], ["Si", 0.8675, 0.6188, 0.382], ["Si", 0.0067, 0.2505, 0.3429], ["Si", 0.2581, 0.0114, 0.3411], ["Si", 0.0008, 0.7532, 0.343], ["Si", 0.2471, 0.5017, 0.3428], ["Si", 0.5018, 0.2472, 0.3411], ["Si", 0.746, 0.9934, 0.3437], ["Si", 0.4978, 0.75, 0.3417], ["Si", 0.7489, 0.4971, 0.3388], ["Si", 0.125, 0.125, 0.2991], ["Si", 0.375, 0.375, 0.2991], ["Si", 0.125, 0.625, 0.2991], ["Si", 0.375, 0.875, 0.2991], ["Si", 0.625, 0.125, 0.2991], ["Si", 0.875, 0.375, 0.2991], ["Si", 0.625, 0.625, 0.2991], ["Si", 0.875, 0.875, 0.2991], ["Si", 0.0, 0.0, 0.2564], ["Si", 0.25, 0.25, 0.2564], ["Si", 0.0, 0.5, 0.2564], ["Si", 0.25, 0.75, 0.2564], ["Si", 0.5, 0.0, 0.2564], ["Si", 0.75, 0.25, 0.2564], ["Si", 0.5, 0.5, 0.2564], ["Si", 0.75, 0.75, 0.2564], ["Si", 0.125, 0.375, 0.2136], ["Si", 0.375, 0.125, 0.2136], ["Si", 0.125, 0.875, 0.2136], ["Si", 0.375, 0.625, 0.2136], ["Si", 0.625, 0.375, 0.2136], ["Si", 0.875, 0.125, 0.2136], ["Si", 0.625, 0.875, 0.2136], ["Si", 0.875, 0.625, 0.2136], ["Si", 0.0, 0.25, 0.1709], ["Si", 0.25, 0.0, 0.1709], ["Si", 0.0, 0.75, 0.1709], ["Si", 0.25, 0.5, 0.1709], ["Si", 0.5, 0.25, 0.1709], ["Si", 0.75, 0.0, 0.1709], ["Si", 0.5, 0.75, 0.1709], ["Si", 0.75, 0.5, 0.1709], ["Si", 0.125, 0.125, 0.1282], ["Si", 0.375, 0.375, 0.1282], ["Si", 0.125, 0.625, 0.1282], ["Si", 0.375, 0.875, 0.1282], ["Si", 0.625, 0.125, 0.1282], ["Si", 0.875, 0.375, 0.1282], ["Si", 0.625, 0.625, 0.1282], ["Si", 0.875, 0.875, 0.1282], ["Si", 0.9959, 0.999, 0.086], ["Si", 0.2522, 0.2547, 0.0864], ["Si", 0.9996, 0.4952, 0.0829], ["Si", 0.2471, 0.7503, 0.0869], ["Si", 0.4974, 0.0039, 0.0901], ["Si", 0.7515, 0.2528, 0.0831], ["Si", 0.4988, 0.5021, 0.0827], ["Si", 0.7491, 0.7459, 0.0838], ["Si", 0.1354, 0.3727, 0.0396], ["Si", 0.3788, 0.1269, 0.0471], ["Si", 0.1125, 0.8644, 0.0449], ["Si", 0.3736, 0.638, 0.0416], ["Si", 0.6183, 0.3713, 0.0379], ["Si", 0.8822, 0.1257, 0.0406], ["Si", 0.6146, 0.8812, 0.0481], ["Si", 0.8663, 0.6124, 0.0382], ["Si", 0.0562, 0.2026, 0.0011], ["Si", 0.2496, 0.9942, 0.0126], ["Si", 0.0111, 0.7223, 0.999], ["Si", 0.232, 0.534, 0.9995], ["Si", 0.516, 0.215, 0.9982], ["Si", 0.7229, 0.0174, 0.0069], ["Si", 0.4603, 0.8061, 0.0032], ["Si", 0.743, 0.4848, 0.9916], ["O", 0.3756, 0.3351, 0.5531], ["O", 0.6843, 0.0275, 0.8924], ["Si", 0.326, 0.4504, 0.7574], ["Zr", 0.0195, 0.5129, 0.711], ["O", 0.9901, 0.8343, 0.8195], ["O", 0.0462, 0.646, 0.611], ["O", 0.7337, 0.1926, 0.4651], ["O", 0.94, 0.47, 0.5611], ["Zr", 0.2823, 0.0408, 0.5834], ["O", 0.119, 0.6253, 0.985], ["O", 0.735, 0.327, 0.6304], ["O", 0.9695, 0.4154, 0.8989], ["O", 0.3047, 0.5092, 0.9547], ["O", 0.2398, 0.8312, 0.6964], ["O", 0.5205, 0.2806, 0.6712], ["O", 0.011, 0.555, 0.4661], ["O", 0.4939, 0.0422, 0.7387], ["O", 0.9473, 0.9674, 0.5318], ["O", 0.5993, 0.5126, 0.6472], ["O", 0.7435, 0.884, 0.5617], ["Si", 0.0896, 0.328, 0.7788], ["O", 0.424, 0.392, 0.8852], ["Si", 0.0049, 0.3335, 0.5656], ["O", 0.3657, 0.4587, 0.7078], ["Si", 0.9102, 0.3151, 0.93], ["O", 0.9701, 0.3475, 0.7494], ["O", 0.7694, 0.3773, 0.7983], ["O", 0.162, 0.7589, 0.4677], ["O", 0.1704, 0.4473, 0.7582], ["O", 0.52, 0.2513, 0.4938], ["O", 0.3775, 0.5637, 0.7847], ["O", 0.6254, 0.1166, 0.9861], ["Zr", 0.1039, 0.7963, 0.6443], ["Zr", 0.7803, 0.267, 0.7475], ["O", 0.5949, 0.2321, 0.7635], ["O", 0.8506, 0.0773, 0.8337], ["O", 0.5647, 0.9818, 0.6038], ["O", 0.317, 0.4395, 0.6258], ["O", 0.9853, 0.0376, 0.7488], ["O", 0.1681, 0.5574, 0.6795], ["O", 0.7746, 0.9258, 0.971], ["O", 0.6618, 0.5689, 0.959], ["O", 0.3474, 0.0269, 0.8203], ["O", 0.9389, 0.8765, 0.6124], ["Si", 0.8412, 0.7063, 0.7196], ["Si", 0.587, 0.8836, 0.6425], ["O", 0.0475, 0.081, 0.4682], ["O", 0.2785, 0.1991, 0.6141], ["Si", 0.6032, 0.0826, 0.7695], ["O", 0.7348, 0.7563, 0.9133], ["O", 0.2205, 0.8792, 0.6081], ["Si", 0.9308, 0.6045, 0.5835], ["O", 0.1482, 0.3642, 0.5711], ["O", 0.0427, 0.9558, 0.6751], ["Si", 0.4125, 0.254, 0.9043], ["Zr", 0.7809, 0.5483, 0.8041], ["O", 0.1566, 0.094, 0.9886], ["Si", 0.6112, 0.6836, 0.9308], ["O", 0.1089, 0.0239, 0.8471], ["O", 0.7082, 0.3834, 0.7084], ["Si", 0.6178, 0.1403, 0.4903], ["O", 0.7458, 0.071, 0.7529], ["Si", 0.1266, 0.8877, 0.825], ["O", 0.3697, 0.8803, 0.4447], ["O", 0.4532, 0.729, 0.7314], ["O", 0.2804, 0.2461, 0.4803], ["O", 0.6618, 0.1043, 0.5372], ["Si", 0.0433, 0.4743, 0.86], ["Si", 0.6869, 0.0173, 0.5759], ["O", 0.8983, 0.9494, 0.9026], ["Si", 0.8388, 0.8483, 0.9344], ["O", 0.5127, 0.6361, 0.896], ["O", 0.1738, 0.5368, 0.871], ["Si", 0.0265, 0.0927, 0.5182], ["O", 0.933, 0.8774, 0.4455], ["O", 0.8173, 0.3855, 0.9616], ["Zr", 0.8647, 0.012, 0.6584], ["Si", 0.3743, 0.8883, 0.8389], ["O", 0.1518, 0.1957, 0.7773], ["Si", 0.6323, 0.3749, 0.6639], ["O", 0.5036, 0.1707, 0.8757], ["O", 0.2417, 0.8262, 0.8522], ["O", 0.6146, 0.6275, 0.7889], ["O", 0.9762, 0.7015, 0.6967], ["O", 0.8673, 0.1927, 0.6824], ["O", 0.4698, 0.9227, 0.8767], ["Si", 0.4778, 0.6778, 0.7786], ["O", 0.2743, 0.2105, 0.8927], ["O", 0.5986, 0.5948, 0.4413], ["Zr", 0.1561, 0.9996, 0.726], ["O", 0.3988, 0.4097, 0.4393], ["O", 0.7904, 0.7057, 0.4731], ["Si", 0.3877, 0.2329, 0.5159], ["O", 0.3501, 0.9026, 0.9878], ["O", 0.0227, 0.256, 0.9551], ["O", 0.2739, 0.1262, 0.7057], ["O", 0.3663, 0.3157, 0.7712], ["O", 0.3684, 0.6608, 0.6586], ["O", 0.8096, 0.8165, 0.7502], ["Zr", 0.9757, 0.7287, 0.4792], ["Si", 0.28, 0.334, 0.592], ["Zr", 0.8798, 0.9549, 0.7871], ["O", 0.183, 0.9012, 0.7776], ["O", 0.0804, 0.3532, 0.8291], ["O", 0.9518, 0.7704, 0.9544], ["O", 0.3894, 0.097, 0.5376], ["O", 0.9409, 0.5559, 0.8353], ["O", 0.5325, 0.7745, 0.9601], ["Si", 0.3079, 0.5271, 0.6659], ["O", 0.7911, 0.0763, 0.6064], ["Si", 0.5609, 0.0378, 0.8658], ["O", 0.1443, 0.0762, 0.5482], ["Zr", 0.3465, 0.546, 0.8973], ["O", 0.5561, 0.0224, 0.4682], ["Si", 0.6872, 0.6319, 0.6402], ["Zr", 0.4275, 0.2093, 0.7207], ["Zr", 0.225, 0.1514, 0.8362], ["O", 0.8655, 0.5805, 0.7486], ["O", 0.8739, 0.3716, 0.4395], ["O", 0.4486, 0.2505, 0.9535], ["O", 0.5987, 0.0256, 0.8161], ["Si", 0.8732, 0.3033, 0.6469], ["O", 0.8002, 0.6101, 0.6079], ["O", 0.7083, 0.9256, 0.6689], ["O", 0.4599, 0.8849, 0.6683], ["Si", 0.3792, 0.7785, 0.6906], ["O", 0.7373, 0.67, 0.6863], ["O", 0.8463, 0.2018, 0.9051], ["O", 0.442, 0.7884, 0.8097], ["Si", 0.8257, 0.0684, 0.8833], ["O", 0.6063, 0.7463, 0.624], ["O", 0.9343, 0.4263, 0.6674], ["O", 0.9745, 0.2314, 0.5293], ["O", 0.9276, 0.7252, 0.5476], ["Si", 0.8903, 0.8682, 0.5641], ["O", 0.9619, 0.2656, 0.6089]]}, "definitions": "The barrier for holes is the channel's valence edge less the insulator's, and that for electrons is the insulator's conduction edge less the channel's. By our own rule, the glass's valence edge passes over one filled level for every 20 anions, which in oxides usually puts it 0.2 to 0.7 eV under the highest, and with nitrogen can put it further. Its conduction edge passes over up to as many empty levels that are spread over fewer than ten atoms.", "run_times": ["r²SCAN and HSE06 on the channel's crystal in our DFT code (8 atoms): 26 s on 16 vCPUs (Intel Xeon).", "melt, quench and vibrations of the glass with PET-MAD, 6 runs (111 atoms): 1,100 to 2,789 s each on 4 vCPUs (AMD EPYC, Intel Xeon).", "r²SCAN relaxation of the glass in our DFT code, 6 runs (111 atoms): 137 to 367 s each on 16 vCPUs (AMD EPYC, Intel Xeon).", "levels of the glass in our DFT code, once with HSE06 and twice with dielectric-dependent PBE0, 6 runs (111 atoms): 236 to 490 s each on 16 vCPUs (AMD EPYC, Intel Xeon).", "melt and quench of the insulator on the channel with PET-MAD, 10 runs (224 atoms): 1,197 to 2,901 s each on 16 vCPUs (AMD EPYC, Intel Xeon).", "r²SCAN relaxation of the stack in our DFT code, 10 runs (224 atoms): 91 to 194 s each on 16 vCPUs (AMD EPYC, Intel Xeon)."]}